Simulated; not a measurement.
{"formula": "AgGaGeO4", "space_group": "I-4", "property": "second-order optical susceptibility", "method": {"name": "r²SCAN perturbation theory to third order, for the electrons at low frequency with the ions held", "program": "The DFT code, with our own scripts for the figures over directions", "known_error": "In our tests on 17 crystals with gaps over 1.5 eV in r²SCAN, a main entry was typically 15% from the one measured with infrared light and at worst 3 times it, in NaNO₂, and small entries were far rougher."}, "notes": ["The response has local fields but no excitons, and keeps r²SCAN's own gap, which is about 1.6 eV on its k-mesh, though a mesh can miss the band edges.", "d is half of χ⁽²⁾, in Voigt's notation with x, y and z along a, b and c. Symmetry, and Kleinman's at low frequency, gives the entries that aren't listed, and all change sign in the inverted crystal.", "A powder's d is Kurtz and Perry's root mean square over orientations, which ignores phase matching. The largest d is a size, without its sign.", "Miller's ratio is the powder's d over the cube of the mean linear susceptibility.", "The remaining notes are on the crystal's structure and ground state.", "r²SCAN puts Cu's and Ag's filled d levels too high, so such a compound's gap is typically 0.8 to 1.5 eV too narrow, and can close."], "values": {"powder_d_pm_per_V": 1.59, "largest_d_with_pump_and_harmonic_polarised_alike_pm_per_V": 2.17, "light_polarised_for_that_d": "at θ = 55° from z and φ = 30° from x", "d_pm_per_V": {"d14": 1.62, "d31": 0.95}, "refractive_indices_for_light_polarised": {"across c": 1.839, "along c": 1.817}, "miller_ratio_pm_per_V": 0.122}, "structure": {"cell": {"a": 5.148, "c": 7.786}, "sites": [["Ag", "2a", 0, 0, 0], ["Ga", "2b", 0, 0, 0.5], ["Ge", "2c", 0, 0.5, 0.25], ["O", "8g", 0.1525, 0.2603, 0.3738]], "relaxed_in": "r²SCAN", "starting_structure": "a calculated one from the Alexandria database"}, "ground_state": {"method": "r²SCAN", "program": "dft", "energy_above_hull_meV_per_atom": 67, "magnetic_order": "none"}, "run_times": {"this_property": ["r²SCAN DFPT Raman tensors and χ⁽²⁾ with their ground state (7 atoms, 5×5×5 k-mesh, further k-points of its own for the field's response): 58 s on 16 vCPUs (AMD EPYC)."]}}